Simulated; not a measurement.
{"formula": "C12H8CdN2O5", "space_group": "P-1", "property": "Bader charges", "method": {"name": "r²SCAN+rVV10, with Bader's analysis of the density", "program": "our DFT code", "known_error": "In our tests on over 100 crystals, our DFT code's and VASP's mean charges of an element differed by 0.01 e in the median, and by about 0.3 e at most, in perchlorates, where our DFT code's match a calculation with all the electrons."}, "notes": ["Sites are numbered by element in the order of the structure's list, and are given only where an element's atoms differ by 0.05 e or more.", "A Bader charge is not an oxidation state: in a salt it's usually smaller, and in an alloy it also counts how the atoms share the space.", "Our own script averages the atoms' charges, and gives any maximum of the density on a bond between two like atoms of a non-metal or metalloid to those atoms.", "The remaining notes are on the crystal's structure and ground state.", "The gap in r²SCAN+rVV10 is typically 20 to 30% too narrow, by our tests."], "values": {"mean_charges_e": {"N": -1.33, "H": 0.24, "Cd": 1.38, "C": 0.47, "O": -1.25}, "charges_of_unlike_sites_e": {"H1": 0.61, "H2": 0.13, "H3": 0.08, "H4": 0.12, "H5": 0.12, "H6": 0.1, "H7": 0.13, "H8": 0.61, "C1": 0.56, "C2": -0.01, "C3": 0.56, "C4": 0.0, "C5": 0.54, "C6": 0.54, "C7": -0.01, "C8": -0.02, "C9": 1.74, "C10": -0.03, "C11": -0.01, "C12": 1.76}, "mean_basin_volumes_Å3": {"N": 12.9, "H": 5.0, "Cd": 14.6, "C": 8.9, "O": 16.6}}, "structure": {"cell": {"a": 6.651, "b": 9.28, "c": 9.384, "alpha": 105.09, "beta": 92.57, "gamma": 101.57}, "sites": [["N", "2i", 0.2307, 0.2056, 0.345], ["N", "2i", 0.243, 0.9587, 0.1183], ["H", "2i", 0.1223, 0.3969, 0.7941], ["H", "2i", 0.2072, 0.2954, 0.566], ["H", "2i", 0.2253, 0.5614, 0.5443], ["H", "2i", 0.2391, 0.7284, 0.0412], ["H", "2i", 0.2412, 0.2062, 0.9119], ["H", "2i", 0.2578, 0.7301, 0.7794], ["H", "2i", 0.297, 0.3945, 0.0826], ["H", "2i", 0.3548, 0.3978, 0.808], ["Cd", "2i", 0.2415, 0.9687, 0.3723], ["C", "2i", 0.2238, 0.3224, 0.4612], ["C", "2i", 0.2351, 0.4691, 0.4485], ["C", "2i", 0.242, 0.833, 0.0096], ["C", "2i", 0.2446, 0.1004, 0.9396], ["C", "2i", 0.2464, 0.0917, 0.0854], ["C", "2i", 0.2517, 0.2283, 0.2104], ["C", "2i", 0.2514, 0.8342, 0.8626], ["C", "2i", 0.252, 0.9709, 0.8274], ["C", "2i", 0.2604, 0.981, 0.6714], ["C", "2i", 0.2638, 0.4951, 0.3107], ["C", "2i", 0.2748, 0.3739, 0.19], ["C", "2i", 0.2871, 0.6539, 0.2947], ["O", "2i", 0.1425, 0.0518, 0.6233], ["O", "2i", 0.1307, 0.7129, 0.3188], ["O", "2i", 0.2521, 0.4524, 0.8529], ["O", "2i", 0.384, 0.9162, 0.5933], ["O", "2i", 0.4545, 0.7182, 0.2624]], "relaxed_in": "r²SCAN+rVV10", "starting_structure": "a measured one from the Crystallography Open Database"}, "ground_state": {"method": "r²SCAN+rVV10", "program": "our DFT code", "energy_above_hull_meV_per_atom": 183, "magnetic_order": "none"}, "run_times": {"this_property": ["Our DFT code, r²SCAN+rVV10 single point with Bader charges (56 atoms, 80 k-points): 50 s on 16 vCPUs (AMD EPYC)."]}}